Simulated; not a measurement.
{"material": "Rh(111) on MgSiN₂(100) (β-NaFeO₂ structure)", "family": "metal films on covalent crystals", "design": {"metal": "Rh(111)", "substrate": "MgSiN2(100)"}, "interface": "Rh(111) on MgSiN₂(100) (β-NaFeO₂ structure)", "metal_structure": "fcc", "model": "A clean film on a clean face, at 0 K. It is strained to a common cell with at least six of its atoms to a layer, and never to a smaller one or a multiple of that, even where the two lattices match, so it usually meets the face at many different sites. The work of adhesion is the work to part them, or twice the metal's surface energy if that is less. The contact angle follows from it by the Young–Dupré equation.", "method": "r²SCAN+rVV10 with PAW at 450 eV, in the DFT code. The learned potential PET-MAD searched for the face's reconstruction and the film's placing, and DFT relaxed the lowest that it found, with the ceramic's lower half held and the film's outer layers rigid. There is no dipole correction. Each material's crystal and surface energy, and an insulator's band edges, were calculated once beforehand, and aren't among this design's timed runs.", "check_against_measurements": {"summary": "This method failed its check. The work of adhesion was compared with published wetting, mostly read at second hand. Nearly all is of liquid drops, whose works were divided by 0.78, the median ratio of the liquids' measured tensions to the calculated surface energies. On 27 pairs, changes were 0.65 J/m² off, where 0.45 was allowed and predicting none gives 0.61, and the values were 0.7 J/m² too high on average, perhaps because the measured faces were oxidised. Changes of metal on one crystal were 0.44 off, against 0.70, and changes of crystal 0.92, against 0.36. The angle was not scored, and the height and the barrier are unchecked. Only six of the listed crystals were compared, and no film of Sb, Bi or a compound.", "properties": {}}, "work_of_adhesion_J_per_m2": 2.55, "work_to_part_J_per_m2": 2.55, "work_to_part_before_sides_relax_J_per_m2": 3.53, "work_to_part_by_PET_MAD_J_per_m2": 2.07, "given_back_as_sides_relax_J_per_m2": {"film": 0.14, "ceramic": 0.84}, "contact_angle_degrees": 93, "metal_surface_energy_J_per_m2": 2.67, "ceramic_surface_energy_mean_of_both_faces_J_per_m2": 2.28, "first_layer_above_highest_ceramic_atom_angstrom": 1.8, "first_layer_to_nearest_ceramic_atom": {"Rh–N": {"least_angstrom": 2.13, "mean_angstrom": 2.58, "film_atoms": 15, "film_atoms_near_the_least": 8, "near_means_within_angstrom": 0.35}, "Rh–Mg": {"least_angstrom": 2.46, "mean_angstrom": 2.98, "film_atoms": 15, "film_atoms_near_the_least": 6, "near_means_within_angstrom": 0.35}, "Rh–Si": {"least_angstrom": 2.31, "mean_angstrom": 3.01, "film_atoms": 15, "film_atoms_near_the_least": 3, "near_means_within_angstrom": 0.35}}, "in_the_top_angstrom_of_a_cell_of_the_bare_face": "3 N, 2 Mg and 2 Si", "area_angstrom2": 96.2, "film_principal_strains": [0.0324, 0.0002], "angle_as_laid_between_film_shortest_in_plane_bond_and_face_shortest_repeat_degrees": 9.2, "k_mesh": [3, 2, 1], "electron_barrier_with_HSE06_edges_eV": 3.33, "ceramic_HSE06_gap_on_its_mesh_eV": 5.58, "barrier_range_over_the_middle_atoms_eV": 0.62, "barrier_definition": "The bulk's HSE06 conduction edge, lined up on the electrostatic potential at the slab's middle atoms, less the slab's r²SCAN+rVV10 Fermi level. The range is the span of those atoms' line-ups. That span is between single sites of a thin, relaxed slab, and isn't the mean's error. In 173 test designs the innermost atoms alone moved the mean by at most about 0.25 eV.", "bulk_HSE06_and_r2SCAN_edges_seconds_on_16_CPUs": 57, "crystals": ["MgSiN₂ is indexed in Pna21, with a = 5.263 Å, b = 6.444 Å, c = 4.979 Å, as DFT relaxed it. It started from the Materials Project's entry mp-3677, which PET-MAD relaxed first."], "structure_relaxed_by_PET_MAD": {"cell_angstrom": [[-6.444, 4.979, 0.0], [-6.444, -9.957, 0.0], [0.0, 0.0, 28.469]], "elements": ["N", "N", "N", "Mg", "Mg", "Mg", "Si", "Si", "Si", "N", "N", "N", "N", "N", "N", "Si", "Si", "Si", "Mg", "Mg", "Mg", "N", "N", "N", "N", "N", "N", "Mg", "Mg", "Mg", "Si", "Si", "Si", "N", "N", "N", "N", "N", "N", "Si", "Si", "Si", "Mg", "Mg", "Mg", "N", "N", "N", "N", "N", "N", "Mg", "Mg", "Mg", "Si", "Si", "Si", "N", "N", "N", "N", "N", "N", "Si", "Si", "Si", "Mg", "Mg", "Mg", "N", "N", "N", "N", "N", "N", "Mg", "Mg", "Mg", "Si", "Si", "Si", "N", "N", "N", "N", "N", "N", "Si", "Si", "Si", "Mg", "Mg", "Mg", "N", "N", "N", "Rh", "Rh", "Rh", "Rh", "Rh", "Rh", "Rh", "Rh", "Rh", "Rh", "Rh", "Rh", "Rh", "Rh", "Rh", "Rh", "Rh", "Rh", "Rh", "Rh", "Rh", "Rh", "Rh", "Rh", "Rh", "Rh", "Rh", "Rh", "Rh", "Rh", "Rh", "Rh", "Rh", "Rh", "Rh", "Rh", "Rh", "Rh", "Rh", "Rh", "Rh", "Rh", "Rh", "Rh", "Rh", "Rh", "Rh", "Rh", "Rh", "Rh", "Rh", "Rh", "Rh", "Rh", "Rh", "Rh", "Rh", "Rh", "Rh", "Rh"], "positions_angstrom": [[-5.499, -5.445, 5.5], [-11.943, -5.445, 5.5], [-5.499, -0.466, 5.5], [-5.625, -7.455, 5.537], [-5.625, 2.503, 5.537], [-5.625, -2.476, 5.537], [-8.925, -2.378, 6.056], [-8.925, -7.356, 6.056], [-2.481, -2.378, 6.056], [-9.052, -0.76, 5.852], [-9.052, -5.739, 5.852], [-2.608, -0.76, 5.852], [-10.311, -3.265, 6.28], [-3.867, 1.714, 6.28], [-3.867, -3.265, 6.28], [-10.567, -5.024, 6.349], [-4.124, -0.045, 6.349], [-4.124, -5.024, 6.349], [-7.215, -0.059, 6.391], [-7.215, -5.037, 6.391], [-0.771, -0.059, 6.391], [-7.428, -2.954, 6.592], [-7.428, -7.933, 6.592], [-7.428, 2.024, 6.592], [-4.21, -5.403, 8.116], [-10.654, -5.403, 8.116], [-4.21, -0.424, 8.116], [-10.506, -2.541, 8.281], [-4.063, 2.438, 8.281], [-4.063, -2.541, 8.281], [-7.239, -2.474, 8.318], [-7.239, -7.452, 8.318], [-7.239, 2.505, 8.318], [-7.064, -0.756, 8.411], [-7.064, -5.734, 8.411], [-0.62, -0.756, 8.411], [-5.841, -8.23, 8.925], [-5.841, 1.727, 8.925], [-5.841, -3.252, 8.925], [-12.079, -4.978, 9.025], [-5.635, 0.001, 9.025], [-5.635, -4.978, 9.025], [-8.874, -0.06, 9.099], [-8.874, -5.038, 9.099], [-2.43, -0.06, 9.099], [-8.664, -2.935, 9.228], [-8.664, -7.914, 9.228], [-2.22, -2.935, 9.228], [-5.443, -5.411, 10.718], [-11.903, -5.424, 10.711], [-5.448, -0.446, 10.714], [-5.661, -7.513, 10.868], [-5.672, 2.429, 10.863], [-5.653, -2.55, 10.89], [-8.864, -2.484, 10.945], [-8.864, -7.473, 10.928], [-2.419, -2.491, 10.955], [-9.05, -0.756, 11.041], [-9.061, -5.742, 11.048], [-2.6, -0.764, 11.04], [-10.294, -3.232, 11.579], [-3.853, 1.729, 11.534], [-3.835, -3.25, 11.61], [-10.497, -4.959, 11.628], [-4.033, -0.001, 11.64], [-4.035, -4.986, 11.671], [-7.236, -0.058, 11.698], [-7.24, -5.015, 11.676], [-0.783, -0.094, 11.753], [-7.46, -2.949, 11.903], [-7.445, -7.946, 11.861], [-7.45, 2.056, 11.934], [-4.23, -5.487, 13.354], [-10.746, -5.39, 13.296], [-4.211, -0.452, 13.325], [-10.491, -2.629, 13.624], [-4.102, 2.48, 13.472], [-4.01, -2.544, 13.616], [-7.263, -2.517, 13.615], [-7.3, -7.434, 13.541], [-7.287, 2.462, 13.665], [-7.043, -0.788, 13.593], [-7.024, -5.73, 13.559], [-0.663, -0.791, 13.766], [-5.959, -8.269, 14.271], [-5.813, 1.709, 14.215], [-5.828, -3.288, 14.221], [-12.094, -4.996, 14.337], [-5.637, -0.03, 14.256], [-5.638, -5.016, 14.285], [-8.873, -0.143, 14.297], [-8.913, -5.274, 14.263], [-2.444, 0.128, 14.279], [-8.648, -2.931, 14.627], [-8.781, -7.688, 14.366], [-2.218, -3.056, 14.608], [-7.728, 1.09, 16.468], [-9.709, 2.769, 16.362], [-10.27, 0.088, 16.56], [-10.649, -2.531, 16.57], [-11.912, 4.41, 16.481], [-12.309, 1.794, 16.369], [-12.774, -0.872, 16.429], [-13.076, -3.484, 16.399], [-7.22, 3.849, 16.485], [-14.537, 3.375, 16.435], [-14.931, 0.835, 16.488], [-15.361, -2.023, 16.366], [-9.461, 5.418, 16.674], [-17.49, -0.271, 16.424], [-11.631, 7.038, 16.303], [-6.631, 2.3, 18.635], [-8.778, 3.943, 18.659], [-9.213, 1.286, 18.662], [-9.62, -1.373, 18.663], [-11.008, 5.603, 18.69], [-11.309, 2.919, 18.604], [-11.84, 0.295, 18.647], [-12.202, -2.35, 18.661], [-12.615, -5.02, 18.625], [-13.538, 4.61, 18.576], [-13.877, 1.959, 18.662], [-14.421, -0.69, 18.587], [-14.713, -3.34, 18.624], [-16.503, 0.933, 18.659], [-16.927, -1.761, 18.576], [-5.611, 3.486, 20.782], [-7.759, 5.146, 20.782], [-8.189, 2.491, 20.782], [-8.618, -0.165, 20.782], [-9.907, 6.805, 20.782], [-10.336, 4.15, 20.782], [-10.766, 1.495, 20.782], [-11.196, -1.16, 20.782], [-11.625, -3.816, 20.782], [-12.484, 5.81, 20.782], [-12.914, 3.154, 20.782], [-13.344, 0.499, 20.782], [-13.773, -2.156, 20.782], [-15.492, 2.159, 20.782], [-15.921, -0.497, 20.782], [-7.616, 1.052, 22.969], [-9.764, 2.712, 22.969], [-10.193, 0.057, 22.969], [-10.623, -2.599, 22.969], [-11.912, 4.371, 22.969], [-12.341, 1.716, 22.969], [-12.771, -0.939, 22.969], [-13.201, -3.594, 22.969], [-7.186, 3.708, 22.969], [-14.489, 3.376, 22.969], [-14.919, 0.72, 22.969], [-15.348, -1.935, 22.969], [-9.334, 5.367, 22.969], [-17.496, -0.275, 22.969], [-11.482, 7.027, 22.969]]}, "structure_relaxed_by_DFT": {"cell_angstrom": [[-6.444, 4.979, 0.0], [-6.444, -9.957, 0.0], [0.0, 0.0, 28.469]], "elements": ["N", "N", "N", "Mg", "Mg", "Mg", "Si", "Si", "Si", "N", "N", "N", "N", "N", "N", "Si", "Si", "Si", "Mg", "Mg", "Mg", "N", "N", "N", "N", "N", "N", "Mg", "Mg", "Mg", "Si", "Si", "Si", "N", "N", "N", "N", "N", "N", "Si", "Si", "Si", "Mg", "Mg", "Mg", "N", "N", "N", "N", "N", "N", "Mg", "Mg", "Mg", "Si", "Si", "Si", "N", "N", "N", "N", "N", "N", "Si", "Si", "Si", "Mg", "Mg", "Mg", "N", "N", "N", "N", "N", "N", "Mg", "Mg", "Mg", "Si", "Si", "Si", "N", "N", "N", "N", "N", "N", "Si", "Si", "Si", "Mg", "Mg", "Mg", "N", "N", "N", "Rh", "Rh", "Rh", "Rh", "Rh", "Rh", "Rh", "Rh", "Rh", "Rh", "Rh", "Rh", "Rh", "Rh", "Rh", "Rh", "Rh", "Rh", "Rh", "Rh", "Rh", "Rh", "Rh", "Rh", "Rh", "Rh", "Rh", "Rh", "Rh", "Rh", "Rh", "Rh", "Rh", "Rh", "Rh", "Rh", "Rh", "Rh", "Rh", "Rh", "Rh", "Rh", "Rh", "Rh", "Rh", "Rh", "Rh", "Rh", "Rh", "Rh", "Rh", "Rh", "Rh", "Rh", "Rh", "Rh", "Rh", "Rh", "Rh", "Rh"], "positions_angstrom": [[-5.499, -5.445, 5.5], [-11.943, -5.445, 5.5], [-5.499, -0.466, 5.5], [-5.625, -7.455, 5.537], [-5.625, 2.503, 5.537], [-5.625, -2.476, 5.537], [-8.925, -2.378, 6.056], [-8.925, -7.356, 6.056], [-2.481, -2.378, 6.056], [-9.052, -0.76, 5.852], [-9.052, -5.739, 5.852], [-2.608, -0.76, 5.852], [-10.311, -3.265, 6.28], [-3.867, 1.714, 6.28], [-3.867, -3.265, 6.28], [-10.567, -5.024, 6.349], [-4.124, -0.045, 6.349], [-4.124, -5.024, 6.349], [-7.215, -0.059, 6.391], [-7.215, -5.037, 6.391], [-0.771, -0.059, 6.391], [-7.428, -2.954, 6.592], [-7.428, -7.933, 6.592], [-7.428, 2.024, 6.592], [-4.21, -5.403, 8.116], [-10.654, -5.403, 8.116], [-4.21, -0.424, 8.116], [-10.506, -2.541, 8.281], [-4.063, 2.438, 8.281], [-4.063, -2.541, 8.281], [-7.239, -2.474, 8.318], [-7.239, -7.452, 8.318], [-7.239, 2.505, 8.318], [-7.064, -0.756, 8.411], [-7.064, -5.734, 8.411], [-0.62, -0.756, 8.411], [-5.841, -8.23, 8.925], [-5.841, 1.727, 8.925], [-5.841, -3.252, 8.925], [-12.079, -4.978, 9.025], [-5.635, 0.001, 9.025], [-5.635, -4.978, 9.025], [-8.874, -0.06, 9.099], [-8.874, -5.038, 9.099], [-2.43, -0.06, 9.099], [-8.664, -2.935, 9.228], [-8.664, -7.914, 9.228], [-2.22, -2.935, 9.228], [-5.439, -5.416, 10.715], [-11.899, -5.428, 10.709], [-5.446, -0.452, 10.71], [-5.656, -7.512, 10.862], [-5.663, 2.435, 10.855], [-5.65, -2.549, 10.885], [-8.859, -2.483, 10.934], [-8.859, -7.474, 10.923], [-2.414, -2.488, 10.946], [-9.044, -0.755, 11.033], [-9.054, -5.742, 11.041], [-2.594, -0.759, 11.039], [-10.289, -3.234, 11.565], [-3.85, 1.729, 11.531], [-3.829, -3.25, 11.602], [-10.488, -4.963, 11.622], [-4.033, -0.003, 11.634], [-4.029, -4.987, 11.661], [-7.232, -0.047, 11.692], [-7.235, -5.013, 11.675], [-0.774, -0.093, 11.754], [-7.458, -2.956, 11.891], [-7.439, -7.953, 11.852], [-7.44, 2.06, 11.922], [-4.218, -5.495, 13.332], [-10.734, -5.396, 13.281], [-4.212, -0.46, 13.308], [-10.478, -2.624, 13.595], [-4.105, 2.478, 13.467], [-4.004, -2.537, 13.604], [-7.251, -2.514, 13.594], [-7.28, -7.431, 13.527], [-7.273, 2.463, 13.649], [-7.041, -0.789, 13.569], [-7.004, -5.73, 13.547], [-0.646, -0.793, 13.768], [-5.941, -8.267, 14.256], [-5.81, 1.698, 14.205], [-5.822, -3.29, 14.201], [-12.066, -4.996, 14.34], [-5.63, -0.044, 14.26], [-5.614, -5.017, 14.281], [-8.867, -0.135, 14.284], [-8.905, -5.313, 14.267], [-2.441, 0.13, 14.25], [-8.633, -2.916, 14.635], [-8.77, -7.678, 14.349], [-2.207, -3.048, 14.597], [-7.732, 1.089, 16.439], [-9.722, 2.749, 16.345], [-10.285, 0.075, 16.518], [-10.67, -2.556, 16.529], [-11.918, 4.405, 16.499], [-12.328, 1.784, 16.357], [-12.776, -0.879, 16.43], [-13.109, -3.492, 16.373], [-7.234, 3.828, 16.437], [-14.555, 3.362, 16.41], [-14.939, 0.836, 16.451], [-15.377, -2.029, 16.361], [-9.445, 5.393, 16.629], [-17.531, -0.27, 16.456], [-11.612, 7.027, 16.3], [-6.641, 2.281, 18.601], [-8.777, 3.939, 18.627], [-9.212, 1.286, 18.62], [-9.631, -1.373, 18.629], [-10.986, 5.612, 18.654], [-11.33, 2.917, 18.572], [-11.826, 0.289, 18.615], [-12.208, -2.36, 18.639], [-12.64, -5.028, 18.601], [-13.533, 4.604, 18.567], [-13.899, 1.95, 18.618], [-14.412, -0.703, 18.556], [-14.737, -3.347, 18.592], [-16.508, 0.947, 18.624], [-16.938, -1.751, 18.557], [-5.616, 3.485, 20.735], [-7.764, 5.144, 20.735], [-8.193, 2.489, 20.735], [-8.623, -0.166, 20.735], [-9.912, 6.804, 20.735], [-10.341, 4.148, 20.735], [-10.771, 1.493, 20.735], [-11.2, -1.162, 20.735], [-11.63, -3.817, 20.735], [-12.489, 5.808, 20.735], [-12.919, 3.153, 20.735], [-13.348, 0.498, 20.735], [-13.778, -2.158, 20.735], [-15.496, 2.157, 20.735], [-15.926, -0.498, 20.735], [-7.62, 1.051, 22.922], [-9.768, 2.71, 22.922], [-10.198, 0.055, 22.922], [-10.628, -2.6, 22.922], [-11.916, 4.37, 22.922], [-12.346, 1.714, 22.922], [-12.776, -0.941, 22.922], [-13.205, -3.596, 22.922], [-7.191, 3.706, 22.922], [-14.494, 3.374, 22.922], [-14.924, 0.719, 22.922], [-15.353, -1.936, 22.922], [-9.339, 5.366, 22.922], [-17.501, -0.277, 22.922], [-11.487, 7.025, 22.922]]}, "run_times": ["search of a film's placings with PET-MAD (156 atoms): 209 s on 16 vCPUs (AMD EPYC).", "r²SCAN+rVV10 relaxation of a slab, 5 runs (60 to 156 atoms): 48 to 661 s each on 16 vCPUs (Intel Xeon).", "r²SCAN+rVV10 levels of a slab (156 atoms): 107 s on 16 vCPUs (Intel Xeon)."]}